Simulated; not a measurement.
{"series": "Permittivity and gap: a (hkl) superlattice of rutile TiO₂ and HfO₂, with 3 and 1 planes of cations in turn, stress-free", "what_changes": "the layers' plane", "about": "These values are gathered from the members' own records, and the series may have further members that aren't given here. A pair of members is compared in the methods that have both. The methods disagree on it if two put it in opposite orders, each by more than any stated margin, and it's otherwise too close to tell if one is within that margin. Signs are counted likewise. A percentage is null where the mean size is within the margin. Agreement between methods doesn't show that they're right.", "quantities": [{"quantity": "1000 over the static permittivity normal to the layers", "methods_and_checks": ["DFT in VASP at 0 K, in small ordered cells, from structures that the learned potential PET-MAD proposed. Each functional has its own relaxations. A ferroelectric cell's permittivity is that of one frozen domain. So a dopant or strain that makes it more polar can lower it here, and yet raise it at room temperature, by bringing the Curie point nearer. No such permittivity has a check against measurements. Of the checks against measurements that bear on such cells, r²SCAN+rVV10 passed 1 and missed 2, as the members' records say. None was of a superlattice. Undoped rutile TiO₂ is much too soft here. Its permittivity in r²SCAN+rVV10 is about 270 along a and 440 along c, against a measured 90 and 167 at room temperature, and 115 and 251 at 4 K (Samara and Peercy). So it probably turns polar too readily with strain or dopants. In PBEsol even the stress-free crystal distorts, by its vibration at (½, ½, ¼), which the real one doesn't."], "members": [{"member": "(001)", "r²SCAN+rVV10": 3.9, "PBEsol": 3.2, "LDA": 5.1}, {"member": "(100)", "note": "By formal charges, its ions' shifts give a polarisation in µC/cm² of 16.6 in r²SCAN+rVV10, 22.2 in PBEsol and 13.2 in the LDA. Its own record lists a doubt.", "r²SCAN+rVV10": 14.9, "PBEsol": 15.6, "LDA": 14.1}, {"member": "(101)", "note": "By formal charges, its ions' shifts give a polarisation in µC/cm² of 0 in r²SCAN+rVV10, 12.3 in PBEsol and 0 in the LDA. Its own record lists a doubt.", "r²SCAN+rVV10": 10.1, "PBEsol": 8.8, "LDA": 9.6}, {"member": "(110)", "note": "By formal charges, its ions' shifts give a polarisation in µC/cm² of 7.4 in r²SCAN+rVV10, 8.2 in PBEsol and 7 in the LDA. Its own record lists a doubt.", "r²SCAN+rVV10": 12.1, "PBEsol": 10.9, "LDA": 10.1}], "agreement": {"margin": 0.4, "all methods": {"on_each_member's_sign": {"agree": 4, "disagree": 0}, "on_each_pair's_order": {"agree": 6, "disagree": 0}}, "PBEsol against r²SCAN+rVV10": {"on_each_member's_sign": {"agree": 4, "disagree": 0}, "on_each_pair's_order": {"agree": 6, "disagree": 0}, "mean_difference": -0.625, "mean_absolute_difference_as_percent_of_the_mean_size": 9.5, "mean_absolute_difference_in_changes_between_members_as_percent_of_their_mean_size": 18.6}, "LDA against r²SCAN+rVV10": {"on_each_member's_sign": {"agree": 4, "disagree": 0}, "on_each_pair's_order": {"agree": 6, "disagree": 0}, "mean_difference": -0.525, "mean_absolute_difference_as_percent_of_the_mean_size": 11.0, "mean_absolute_difference_in_changes_between_members_as_percent_of_their_mean_size": 28.3}}}, {"quantity": "1000 over the mean static permittivity", "methods_and_checks": ["DFT in VASP at 0 K, in small ordered cells, from structures that the learned potential PET-MAD proposed. Each functional has its own relaxations. A ferroelectric cell's permittivity is that of one frozen domain. So a dopant or strain that makes it more polar can lower it here, and yet raise it at room temperature, by bringing the Curie point nearer. No such permittivity has a check against measurements. Of the checks against measurements that bear on such cells, r²SCAN+rVV10 passed 1 and missed 2, as the members' records say. None was of a superlattice. Undoped rutile TiO₂ is much too soft here. Its permittivity in r²SCAN+rVV10 is about 270 along a and 440 along c, against a measured 90 and 167 at room temperature, and 115 and 251 at 4 K (Samara and Peercy). So it probably turns polar too readily with strain or dopants. In PBEsol even the stress-free crystal distorts, by its vibration at (½, ½, ¼), which the real one doesn't."], "members": [{"member": "(001)", "r²SCAN+rVV10": 7.7, "PBEsol": 6.6, "LDA": 9.3}, {"member": "(100)", "note": "By formal charges, its ions' shifts give a polarisation in µC/cm² of 16.6 in r²SCAN+rVV10, 22.2 in PBEsol and 13.2 in the LDA. Its own record lists a doubt.", "r²SCAN+rVV10": 11.2, "PBEsol": 14.5, "LDA": 8.7}, {"member": "(101)", "note": "By formal charges, its ions' shifts give a polarisation in µC/cm² of 0 in r²SCAN+rVV10, 12.3 in PBEsol and 0 in the LDA. Its own record lists a doubt.", "r²SCAN+rVV10": 3.5, "PBEsol": 6.9, "LDA": 4.8}, {"member": "(110)", "note": "By formal charges, its ions' shifts give a polarisation in µC/cm² of 7.4 in r²SCAN+rVV10, 8.2 in PBEsol and 7 in the LDA. Its own record lists a doubt.", "r²SCAN+rVV10": 8.5, "PBEsol": 9.5, "LDA": 6.8}], "agreement": {"margin": 0.3, "all methods": {"on_each_member's_sign": {"agree": 4, "disagree": 0}, "on_each_pair's_order": {"agree": 3, "disagree": 2, "too_close_to_tell": 1}}, "PBEsol against r²SCAN+rVV10": {"on_each_member's_sign": {"agree": 4, "disagree": 0}, "on_each_pair's_order": {"agree": 5, "disagree": 0, "too_close_to_tell": 1}, "mean_difference": 1.65, "mean_absolute_difference_as_percent_of_the_mean_size": 28.5, "mean_absolute_difference_in_changes_between_members_as_percent_of_their_mean_size": 66.1}, "LDA against r²SCAN+rVV10": {"on_each_member's_sign": {"agree": 4, "disagree": 0}, "on_each_pair's_order": {"agree": 4, "disagree": 2}, "mean_difference": -0.325, "mean_absolute_difference_as_percent_of_the_mean_size": 23.0, "mean_absolute_difference_in_changes_between_members_as_percent_of_their_mean_size": 64.0}}}, {"quantity": "the permittivity between fields of ±1 MV/cm normal to the layers", "methods_and_checks": ["DFT in VASP at 0 K, in small ordered cells, from structures that the learned potential PET-MAD proposed. Each functional has its own relaxations. Of the checks against measurements that bear on such cells, r²SCAN+rVV10 passed none and missed 1, as the members' records say. None was of a superlattice."], "members": [{"member": "(001)", "r²SCAN+rVV10": 192.0, "PBEsol": 212.0, "LDA": 171.0}, {"member": "(100)", "note": "Its own record lists a doubt.", "r²SCAN+rVV10": 66.8, "PBEsol": 63.4, "LDA": 71.2}, {"member": "(101)", "note": "Its own record lists a doubt.", "r²SCAN+rVV10": 98.5, "PBEsol": 121.0, "LDA": 103.0}, {"member": "(110)", "note": "Its own record lists a doubt.", "r²SCAN+rVV10": 80.3, "PBEsol": 89.2, "LDA": 93.8}], "agreement": {"margin": 5.1, "all methods": {"on_each_member's_sign": {"agree": 4, "disagree": 0}, "on_each_pair's_order": {"agree": 6, "disagree": 0}}, "PBEsol against r²SCAN+rVV10": {"on_each_member's_sign": {"agree": 4, "disagree": 0}, "on_each_pair's_order": {"agree": 6, "disagree": 0}, "mean_difference": 12.0, "mean_absolute_difference_as_percent_of_the_mean_size": 12.5, "mean_absolute_difference_in_changes_between_members_as_percent_of_their_mean_size": 22.5}, "LDA against r²SCAN+rVV10": {"on_each_member's_sign": {"agree": 4, "disagree": 0}, "on_each_pair's_order": {"agree": 6, "disagree": 0}, "mean_difference": 0.35, "mean_absolute_difference_as_percent_of_the_mean_size": 9.9, "mean_absolute_difference_in_changes_between_members_as_percent_of_their_mean_size": 26.3}}}, {"quantity": "the gap, in eV", "methods_and_checks": ["DFT in VASP at 0 K, in small ordered cells, from structures that the learned potential PET-MAD proposed. Each functional has its own relaxations, but for the hybrids and any G₀W₀, which are on the r²SCAN+rVV10 structures. Of the checks against measurements that bear on such cells, HSE06 passed 1 and missed none, as the members' records say. None was of a superlattice."], "members": [{"member": "(001)", "r²SCAN+rVV10": 2.48, "PBEsol": 2.12, "LDA": 2.07, "HSE06": 3.7, "dielectric-dependent hybrid": 3.5}, {"member": "(100)", "note": "Its own record lists a doubt.", "r²SCAN+rVV10": 2.51, "PBEsol": 2.18, "LDA": 2.09, "HSE06": 3.71, "dielectric-dependent hybrid": 3.49}, {"member": "(101)", "note": "Its own record lists a doubt.", "r²SCAN+rVV10": 2.39, "PBEsol": 2.1, "LDA": 2.0, "HSE06": 3.58, "dielectric-dependent hybrid": 3.34}, {"member": "(110)", "note": "Its own record lists a doubt.", "r²SCAN+rVV10": 2.47, "PBEsol": 2.14, "LDA": 2.04, "HSE06": 3.71, "dielectric-dependent hybrid": 3.54}], "agreement": {"margin": 0.02, "all methods": {"on_each_member's_sign": {"agree": 4, "disagree": 0}, "on_each_pair's_order": {"agree": 2, "disagree": 2, "too_close_to_tell": 2}}, "PBEsol against r²SCAN+rVV10": {"on_each_member's_sign": {"agree": 4, "disagree": 0}, "on_each_pair's_order": {"agree": 4, "disagree": 0, "too_close_to_tell": 2}, "mean_difference": -0.327, "mean_absolute_difference_as_percent_of_the_mean_size": 13.3, "mean_absolute_difference_in_changes_between_members_as_percent_of_their_mean_size": 56.8}, "LDA against r²SCAN+rVV10": {"on_each_member's_sign": {"agree": 4, "disagree": 0}, "on_each_pair's_order": {"agree": 4, "disagree": 0, "too_close_to_tell": 2}, "mean_difference": -0.413, "mean_absolute_difference_as_percent_of_the_mean_size": 16.8, "mean_absolute_difference_in_changes_between_members_as_percent_of_their_mean_size": 35.1}, "HSE06 against r²SCAN+rVV10": {"on_each_member's_sign": {"agree": 4, "disagree": 0}, "on_each_pair's_order": {"agree": 3, "disagree": 0, "too_close_to_tell": 3}, "mean_difference": 1.21, "mean_absolute_difference_as_percent_of_the_mean_size": 49.2, "mean_absolute_difference_in_changes_between_members_as_percent_of_their_mean_size": 45.9}, "dielectric-dependent hybrid against r²SCAN+rVV10": {"on_each_member's_sign": {"agree": 4, "disagree": 0}, "on_each_pair's_order": {"agree": 3, "disagree": 1, "too_close_to_tell": 2}, "mean_difference": 1.0, "mean_absolute_difference_as_percent_of_the_mean_size": 40.8, "mean_absolute_difference_in_changes_between_members_as_percent_of_their_mean_size": 108.1}}}]}